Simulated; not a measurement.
{"formula": "Cu4Zr7S16", "space_group": "R3m", "property": "point defect", "of": {"defect": "Cl on S's site", "site": ["S", "9b", 0.1694, 0.8306, 0.0176]}, "method": {"name": "HSE06 supercell at one k-point, with the atoms held where r²SCAN left them after a search in PBEsol, and corrected for its size", "program": "VASP 6.6.1, with our DFT code for the band gap and the permittivities, and pydefect 0.10.1 for the correction"}, "notes": ["Only the nearest neighbours are listed, so longer bonds may be left out.", "A shallow level's depth isn't the hybrid's own, since the model takes its mass and permittivity from the study in r²SCAN.", "The remaining notes are on the crystal's structure and ground state.", "r²SCAN puts Cu's and Ag's filled d levels too high, so such a compound's gap is typically 0.6 to 1.1 eV too narrow, and can close."], "caution": "Some of these results are doubtful; see the notes after them.", "values": {"host_band_gap_eV": 1.09, "stable_charges": [1, 0], "transition_levels": [{"charges": "+1/0", "above_valence_band_eV": 1.09, "below_conduction_band_eV": 0.0, "kind": "shallow donor"}]}, "structure": {"cell": {"a": 7.424, "c": 35.788}, "sites": [["Cu", "3a", 0, 0, 0], ["Cu", "3a", 0, 0, 0.119], ["Cu", "3a", 0, 0, 0.2866], ["Cu", "3a", 0, 0, 0.6202], ["Zr", "3a", 0, 0, 0.8099], ["Zr", "9b", 0.1616, 0.8384, 0.3891], ["Zr", "9b", 0.1676, 0.8324, 0.8931], ["S", "3a", 0, 0, 0.1845], ["S", "3a", 0, 0, 0.4304], ["S", "3a", 0, 0, 0.6838], ["S", "3a", 0, 0, 0.9341], ["S", "9b", 0.1612, 0.8388, 0.7658], ["S", "9b", 0.1678, 0.8322, 0.2642], ["S", "9b", 0.1694, 0.8306, 0.0176], ["S", "9b", 0.1743, 0.8257, 0.5178]], "relaxed_in": "r²SCAN", "starting_structure": "a guess, made by putting other elements into another crystal's structure, and relaxing or resizing it with learned potentials"}, "ground_state": {"method": "r²SCAN", "program": "our DFT code", "energy_above_hull_meV_per_atom": 0, "magnetic_order": "none"}, "notes_on_the_results": {"notes": ["Charges from +1 to −1 were calculated, in a supercell of 81 atoms whose images lie 12.7 Å apart. There, at one mean-value k-point, away from Γ, VASP relaxed twelve defect structures with PBEsol, and then, with r²SCAN, the best at each charge that the defect held. A relaxation stops, often at its first step in the second functional, once it is predicted to gain under 4 meV more in the first or 8 meV in the second, and that gain is counted. One that runs out of steps may have up to 50 meV left. The size correction (after Kumagai and Oba) uses a static permittivity of 18 to 30 by axis, from our DFT code's perturbation theory with r²SCAN. That functional gives this crystal a direct gap of only 0.46 eV, so the permittivity is a rough one, from a coarse k-mesh that avoids the points of high symmetry. Of three sites it is on the one that is lowest at a charge of +1, by 0.08 and 0.27 eV in PBEsol. Its other charges were started only there, and on another site its levels may differ. Of the eight sites that S has, only three were calculated.", "VASP then ran HSE06 on two of the defect's structures and on the perfect cell, with the atoms held. Those are the states that were stable in r²SCAN or might become so, and the hybrid hasn't tested any other charge. The valence-band top is the perfect cell's highest level, moved by r²SCAN's step from its k-point to the true top, and the gap of 1.1 eV is HSE06's by our DFT code.", "As the Fermi level rises through the gap, the defect's charge goes from +1 to 0. (+1/0) is shallow: no deeper state of its electron was found, and a hydrogen-like model with a calculated band mass of 0.37 free-electron masses binds it by under 0.01 eV. No negative state was found to be stable in the gap.", "Counting from the valence-band top, the study from r²SCAN's energies, in the same gap, has (+1/0) shallow, under 0.01 eV from the conduction-band bottom by a hydrogen-like model.", "At a charge of +1, it has 1 Cu at 2.49 Å and 2 Zr at 2.66 Å, where S had 1 Cu at 2.27 Å and 2 Zr at 2.50 Å.", "In HSE06 some of the charge is in a band at a charge of 0, so that state is left out.", "At a charge of −1 the extra electrons spread widely from each of the search's usual starting structures that settled in PBEsol, whose conduction band lies too low. So four distorted starting structures were relaxed again at a k-point where that band lies 0.13 eV higher. None gave a settled structure with those electrons localised in the gap. A DX centre isn't ruled out.", "These further numbers aren't settled. A state at a charge of 0 isn't counted, since some of the charge is in a band. If it is counted, then by HSE06's own states, at +1 and 0, (+1/0) lies 0.31 eV inside the conduction band. The energy of so spread an electron depends on the cell. At its one k-point, the perfect crystal's lowest empty level lies 0.43 eV above the conduction-band bottom, and the electron gains up to 0.08 eV by exchange with itself."], "on_the_method": {"known_error": "Twenty donors' levels were 0.13 eV from measured ones on average, but the eight deeper than 0.1 eV were 0.3 off and the worst 1.2."}}, "run_times": {"this_property": ["Our DFT code, r²SCAN single point (27 atoms, 25 k-points): 12 s on 4 vCPUs (AMD EPYC).", "Our DFT code, HSE06 single point (27 atoms, 32 k-points): 97 s on 32 vCPUs (Intel Xeon).", "Our DFT code, r²SCAN single point with band energies (27 atoms, 32 k-points, bands at 4 k-points): 12 s on 4 vCPUs (AMD EPYC).", "Our DFT code, r²SCAN DFPT permittivity and Born charges with their ground state (27 atoms, 25 k-points): 15 min on 16 vCPUs (AMD EPYC).", "Our DFT code, r²SCAN DFPT Γ-point phonons with their ground state (27 atoms, 25 k-points): 4.1 h on 16 vCPUs (Intel Xeon).", "pydefect, finite-size charge corrections, 12 runs: 2 to 3 s each on 4 vCPUs (AMD EPYC), summing to 27 s.", "Its runs, timed or not, include those on the perfect crystal, and the semilocal search for the defect's structures."]}}